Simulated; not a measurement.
{"material": "SnSSe (S–Sn–Se from the bottom) on ZrS₂, parallel", "series": ["One layer on ZrS₂, parallel, on a common lattice: the upper layer changes", "SnSSe (S–Sn–Se from the bottom) on one layer, parallel, on a common lattice: the lower layer changes"], "method": "Plane-wave PAW DFT in VASP, with static nuclei and a dipole correction, for a free-standing stack. It's relaxed in r²SCAN+rVV10 at 380 eV and 12×12 k-points, and again in each of rev-vdW-DF2, optB86b-vdW and LDA, on that method's own lattice. The layers are strained to one lattice, at which their tensions cancel, so there is no moiré. HSE06-D3(BJ) gives single points on the r²SCAN+rVV10 structures, at 350 eV and 9×9 k-points. Levels are generalised Kohn–Sham ones, on the mesh and the lines of symmetry, or for HSE06 on its mesh and at the main method's edges and valleys. Spin–orbit coupling is left out unless it's named, and starts with spin were tried in r²SCAN+rVV10. Each layer's type of structure is assumed, and it may never have been made in that form. The whole upper layer is shifted along the cell's long diagonal, and at each shift only its mean place in the plane is held. Each stacking keeps its symmetry, which in the hollows is threefold. Barriers and stresses are read from a Fourier series through those energies and slopes. Real bilayers switch by moving their walls, so the barrier gives no coercive field. The FFT grids are set by hand, so that compared runs share them, and VASP warns wherever one is under its accurate size.", "definitions": "In the eclipsed stacking the facing anions lie over each other, and the hollow ones are a third and two thirds of the cell's long diagonal from it. A stacking's letters are its planes' sites from the bottom, with capitals for the anions and a space between layers. Two layers are parallel if the sites run the same way from the first plane of each to its second. The binding energy is against the layers alone on the same lattice, per area of one interface, and a spacing is between the facing planes of atoms. The potential's step is the electrostatic potential in the vacuum above less that below, and so is positive where the dipole points up. An electron's vacuum level is that much higher below than above. The polarisation is the dipole per area, which is ε₀ times the step. The moved electrons are those that cross the middle of a gap as the layers are put together.", "known_errors": ["Against measurements, r²SCAN+rVV10's mean absolute error, as a share of their mean, is 16% for the steps of BN's and four dichalcogenides' parallel stacks of 2 to 6 layers (chiefly Wang et al., arXiv:2108.07659, and Cao et al., arXiv:2407.20303; 14 values, mostly too low; 18% in changes between like cases, with 13 of 16 the right way; mark met); 2.8% for a BN bilayer's steps up to 1.7 GPa (arXiv:2609.30491; 5 values, mostly too high; 13% in changes between like cases, with 10 of 10 the right way; mark met); 6% for the splittings at K between the layers of WSe₂ (2 values; 36% in changes between like cases, with 1 of 1 the right way; mark met); 7% for bilayers' shear modes (10 values, mostly too low; 29% in changes between like cases, with 4 of 4 the right way; mark met); 6% for their breathing modes (7 values, mostly too low; 48% in changes between like cases, with 5 of 5 the right way; mark met); 51% for a shear wall's width in WS₂ (Weston et al., arXiv:1911.12664, who don't define it; 1 value, too high; mark missed); 0.3% for hexagonal layers' lattice constants, against their bulk crystals' (11 values, mostly too high; 2.2% in changes between like cases, with 53 of 53 the right way; mark met); 1.6% for the distances between layers' middles, against their bulk crystals' (13 values, mostly too high; 3.4% in changes between like cases, with 67 of 67 the right way; mark met). The marks are our own, and were set beforehand.", "Barriers and binding energies weren't checked against measurements. In an early sample of these bilayers, the bridge's energy differs from the RPA's by 6% (40 cases, and 30% at worst) in r²SCAN+rVV10, and by 77% (40 cases, mostly above, and 124% at worst) in HSE06-D3(BJ). Neither the RPA nor HSE06-D3(BJ) has its own spacings, on which that energy depends steeply.", "The LDA has no long-range dispersion. Its binding energies in an early sample of bilayers differ from r²SCAN+rVV10's by 34% (144 cases, mostly below, and 50% at worst).", "In an early sample, Quantum ESPRESSO differs from VASP by 7% (47 cases, mostly below, and at worst −9.9 against +1.9 mV) in the step, and 11% (56 cases, mostly below, and 18% at worst) in the bridge's energy. Each such percentage is the sum of the differences' sizes over the sum of the values'. A later case can differ by more than the sample's worst.", "A Janus layer's own step differs between the codes through Quantum ESPRESSO's potentials, which were made for PBE. In one MoSSe layer its step is 11% under VASP's with PseudoDojo's and 5% over with SG15's, while harder potentials move VASP's by under 2%.", "Band edges and gaps weren't checked against measurements. These methods' gaps, HSE06's included, are usually under a free layer's quasiparticle gap."], "layers_from_the_bottom": [{"layer": "ZrS₂", "structure": "octahedral (T)", "r²SCAN+rVV10": {"own_lattice_constant_A": 3.677, "strain_percent": 0.79, "size_of_its_own_step_V": 0.0}}, {"layer": "SnSSe (S–Sn–Se from the bottom)", "structure": "octahedral (T)", "r²SCAN+rVV10": {"own_lattice_constant_A": 3.736, "strain_percent": -0.81, "size_of_its_own_step_V": 0.303}}], "symmetry": "The two hollow stackings aren't related by symmetry, so they can differ in energy, and their dipoles needn't be opposite.", "lattice_constant_A": {"r²SCAN+rVV10": 3.706, "rev-vdW-DF2": 3.706, "optB86b-vdW": 3.7, "LDA": 3.65}, "binding_energy_in_the_lower_hollow_meV_per_A2": {"r²SCAN+rVV10": 16.28, "LDA": 12.12}, "stackings": {"first hollow": {"sites": "AbC AbC", "spacing_A": {"r²SCAN+rVV10": 3.004, "rev-vdW-DF2": 2.897, "optB86b-vdW": 2.907, "LDA": 2.74}, "potential's_step_mV": {"r²SCAN+rVV10": 270.4, "rev-vdW-DF2": 259.2, "optB86b-vdW": 270.7, "LDA": 215.7, "HSE06-D3(BJ)": 280.8}, "upward_force_left_on_the_upper_layer_eV_per_A_per_cell": {"HSE06-D3(BJ)": -0.099}, "electrons_moved_up_1e12_per_cm2": {"r²SCAN+rVV10": [1.26]}, "shear_mode_of_rigid_layers_per_cm": {"r²SCAN+rVV10": 18.7, "rev-vdW-DF2": 19.7, "optB86b-vdW": 19.5, "LDA": 21.1}, "breathing_mode_of_rigid_layers_per_cm": {"r²SCAN+rVV10": 34.0, "rev-vdW-DF2": 35.6, "optB86b-vdW": 35.3, "LDA": 38.6}, "gap_eV": {"r²SCAN+rVV10": 1.16, "rev-vdW-DF2": 0.687, "rev-vdW-DF2 with spin–orbit coupling": 0.548, "optB86b-vdW": 0.693, "LDA": 0.57, "HSE06": 1.576}, "valence_and_conduction_edges_against_the_vacuum_above_eV": {"r²SCAN+rVV10": [-6.273, -5.113], "rev-vdW-DF2": [-6.016, -5.329], "rev-vdW-DF2 with spin–orbit coupling": [-5.868, -5.32], "optB86b-vdW": [-5.966, -5.273], "LDA": [-5.985, -5.415], "HSE06": [-6.488, -4.912]}, "their_places": {"r²SCAN+rVV10": ["Γ, with 0% and 100% on the layers from the bottom", "M, with 48% and 52% on the layers from the bottom"], "rev-vdW-DF2 with spin–orbit coupling": ["Γ, with 0% and 100% on the layers from the bottom", "M, with 48% and 52% on the layers from the bottom"], "HSE06": ["Γ, with 0% and 100% on the layers from the bottom", "M, with 45% and 55% on the layers from the bottom"]}}, "second hollow": {"sites": "AbC BcA", "energy_over_the_first_hollow_meV_per_cell": {"r²SCAN+rVV10": 14.11, "optB86b-vdW": 19.73, "LDA": 28.38, "HSE06-D3(BJ)": 22.85}, "spacing_A": {"r²SCAN+rVV10": 3.103, "rev-vdW-DF2": 3.021, "optB86b-vdW": 3.026, "LDA": 2.893}, "potential's_step_mV": {"r²SCAN+rVV10": 257.2, "rev-vdW-DF2": 253.0, "optB86b-vdW": 261.5, "LDA": 201.9, "HSE06-D3(BJ)": 275.3}, "upward_force_left_on_the_upper_layer_eV_per_A_per_cell": {"HSE06-D3(BJ)": -0.093}, "electrons_moved_up_1e12_per_cm2": {"r²SCAN+rVV10": [1.27]}, "shear_mode_of_rigid_layers_per_cm": {"r²SCAN+rVV10": 14.5, "rev-vdW-DF2": 13.9, "optB86b-vdW": 14.0, "LDA": 13.1}, "breathing_mode_of_rigid_layers_per_cm": {"r²SCAN+rVV10": 33.2, "rev-vdW-DF2": 33.9, "optB86b-vdW": 33.9, "LDA": 35.0}, "gap_eV": {"r²SCAN+rVV10": 1.143, "rev-vdW-DF2": 0.669, "rev-vdW-DF2 with spin–orbit coupling": 0.532, "optB86b-vdW": 0.678, "LDA": 0.569, "HSE06": 1.564}, "valence_and_conduction_edges_against_the_vacuum_above_eV": {"r²SCAN+rVV10": [-6.274, -5.131], "rev-vdW-DF2": [-6.016, -5.347], "rev-vdW-DF2 with spin–orbit coupling": [-5.869, -5.337], "optB86b-vdW": [-5.967, -5.289], "LDA": [-5.985, -5.416], "HSE06": [-6.489, -4.925]}, "their_places": {"r²SCAN+rVV10": ["Γ, with 0% and 100% on the layers from the bottom", "M, with 41% and 59% on the layers from the bottom"], "rev-vdW-DF2 with spin–orbit coupling": ["Γ, with 0% and 100% on the layers from the bottom", "M, with 37% and 63% on the layers from the bottom"], "HSE06": ["Γ, with 0% and 100% on the layers from the bottom", "M, with 38% and 62% on the layers from the bottom"]}}, "bridge": {"sites": "midway between the hollows", "energy_over_the_first_hollow_meV_per_cell": {"r²SCAN+rVV10": 21.3, "LDA": 28.82, "HSE06-D3(BJ)": 33.26}, "spacing_A": {"r²SCAN+rVV10": 3.154, "LDA": 2.919}, "potential's_step_mV": {"r²SCAN+rVV10": 297.9, "LDA": 274.0, "HSE06-D3(BJ)": 306.2}, "upward_force_left_on_the_upper_layer_eV_per_A_per_cell": {"HSE06-D3(BJ)": -0.091}}, "eclipsed": {"sites": "AbC CaB", "energy_over_the_first_hollow_meV_per_cell": {"r²SCAN+rVV10": 76.73, "optB86b-vdW": 81.62, "LDA": 77.14, "HSE06-D3(BJ)": 119.68}, "spacing_A": {"r²SCAN+rVV10": 3.66, "rev-vdW-DF2": 3.541, "optB86b-vdW": 3.543, "LDA": 3.44}, "potential's_step_mV": {"r²SCAN+rVV10": 401.1, "rev-vdW-DF2": 451.2, "optB86b-vdW": 454.0, "LDA": 469.0, "HSE06-D3(BJ)": 391.7}, "upward_force_left_on_the_upper_layer_eV_per_A_per_cell": {"HSE06-D3(BJ)": -0.078}}}, "sliding_between_the_hollows": {"change_in_the_step_from_the_first_to_the_second_mV": {"r²SCAN+rVV10": -13.2, "rev-vdW-DF2": -6.1, "optB86b-vdW": -9.3, "LDA": -13.8, "HSE06-D3(BJ)": -5.5}, "half_the_change_in_polarisation_pC_per_m": {"r²SCAN+rVV10": 0.058, "rev-vdW-DF2": 0.027, "optB86b-vdW": 0.041, "LDA": 0.061, "HSE06-D3(BJ)": 0.024}, "methods_agree_on_that_change's_sign": "yes", "methods_agree_on_the_lower_hollow": "yes", "barrier_from_the_lower_hollow_meV_per_cell": {"r²SCAN+rVV10": 22.06, "LDA": 32.2}, "barrier_from_the_lower_hollow_meV_per_A2": {"r²SCAN+rVV10": 1.855, "LDA": 2.791}, "barrier_from_the_higher_hollow_meV_per_cell": {"r²SCAN+rVV10": 7.96, "LDA": 3.82}, "largest_shear_stress_out_of_the_lower_hollow_MPa": {"r²SCAN+rVV10": 386.0, "optB86b-vdW": 431.0, "LDA": 520.0}}, "r²SCAN+rVV10_along_the_long_diagonal": {"shift_from_the_eclipsed_stacking_A": [0.0, 1.07, 2.14, 2.674, 3.209, 3.744, 4.279, 5.349], "energy_meV_per_cell": [76.73, 49.33, 0.0, 10.61, 21.3, 19.65, 14.11, 51.55], "spacing_A": [3.66, 3.379, 3.004, 3.072, 3.154, 3.144, 3.103, 3.404], "potential's_step_mV": [401.1, 365.9, 270.4, 288.0, 297.9, 278.1, 257.2, 358.4]}, "r²SCAN+rVV10_structure_in_the_first_hollow": {"cell_A": [[3.2094, -1.8529, 0.0], [3.2094, 1.8529, 0.0], [0.0, 0.0, 24.0]], "fractional_positions": {"S": "0.0000 0.0000 0.3140; 0.6667 0.6667 0.4331; 0.0000 0.0000 0.5582", "Zr": "0.3333 0.3333 0.3735", "Sn": "0.3333 0.3333 0.6190", "Se": "0.6667 0.6667 0.6860"}}, "run_times": ["r²SCAN+rVV10 relaxation in VASP, 15 runs (3 to 6 atoms): 58 to 356 s each on 8 vCPUs (AMD EPYC, Intel Xeon).", "r²SCAN+rVV10 relaxation in VASP, 6 runs (6 atoms): 307 to 445 s each on 16 vCPUs (AMD EPYC, Intel Xeon).", "r²SCAN+rVV10 single point and bands in VASP, 2 runs (6 atoms): 142 to 258 s each on 16 vCPUs (AMD EPYC).", "r²SCAN+rVV10 single points in VASP, 2 runs (6 atoms): 542 to 584 s each on 8 vCPUs (AMD EPYC).", "rev-vdW-DF2 relaxation in VASP, 18 runs (3 to 6 atoms): 30 to 456 s each on 8 vCPUs (AMD EPYC, Intel Xeon).", "rev-vdW-DF2 single point and bands in VASP, 2 runs (6 atoms): 161 to 232 s each on 8 vCPUs (AMD EPYC).", "rev-vdW-DF2 single point and bands with spin–orbit coupling in VASP, 2 runs (6 atoms): 638 to 669 s each on 16 vCPUs (AMD EPYC).", "rev-vdW-DF2 single points in VASP, 2 runs (6 atoms): 187 to 220 s each on 8 vCPUs (Intel Xeon).", "optB86b-vdW relaxation in VASP, 18 runs (3 to 6 atoms): 30 to 548 s each on 8 vCPUs (AMD EPYC, Intel Xeon).", "optB86b-vdW single point and bands in VASP, 2 runs (6 atoms): 108 to 271 s each on 8 vCPUs (AMD EPYC).", "optB86b-vdW single points in VASP, 2 runs (6 atoms): 274 to 310 s each on 8 vCPUs (AMD EPYC).", "LDA relaxation in VASP, 18 runs (3 to 6 atoms): 17 to 549 s each on 8 vCPUs (AMD EPYC, Intel Xeon).", "LDA single point and bands in VASP, 2 runs (6 atoms): 145 to 179 s each on 8 vCPUs (AMD EPYC, Intel Xeon).", "LDA single points in VASP, 2 runs (6 atoms): 210 to 220 s each on 8 vCPUs (AMD EPYC).", "HSE06-D3(BJ) single point in VASP, 4 runs (6 atoms): 940 to 1,660 s each on 32 vCPUs (AMD EPYC).", "r²SCAN+rVV10 single points with spin in VASP, 2 runs (6 atoms): 307 to 394 s each on 8 vCPUs (AMD EPYC).", "r²SCAN+rVV10 single points of the layers, together and alone, in VASP, 2 runs (6 atoms): 219 to 229 s each on 8 vCPUs (AMD EPYC)."]}